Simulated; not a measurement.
{"formula": "SrZnTeO5", "space_group": "C2/c", "property": "refractive index and optical absorption", "method": {"name": "r²SCAN by independent particles, moved to HSE06's gap, without excitons, local fields, phonons or spin–orbit coupling", "program": "dft", "known_error": "In our tests on 54 crystals with direct gaps over 1.2 eV, it missed the refractive index measured below the gap by 3% on average, while Abbe numbers were about a quarter too high, and absorption near the edge was often only half the measured."}, "notes": ["If p, d or f levels of Te form a band edge, spin–orbit coupling mixes them, which can brighten a weak or forbidden transition, though not one that parity forbids, and can shrink the spread between polarisations.", "The onsets share the error of HSE06's gap. In our tests on 31 oxides and halides of Zn, Cd, Ga, In, Ge, Sn or Sb, HSE06's gap was nearly always narrower than the measured one, by 0.55 eV on average.", "The remaining notes are on the crystal's structure and ground state.", "The gap of an oxide of Zn, Cd, In or tetravalent Sn in r²SCAN is often half the real one."], "values": {"refractive_index_at_long_wavelengths": 1.85, "electronic_permittivity": 3.41, "refractive_index_at_589_nm": 1.88, "refractive_index_at_589_nm_by_polarisation": {"at 18° from c": 1.85, "at 41° from a": 1.89, "along b": 1.9}, "birefringence_at_long_wavelengths": 0.042, "birefringence_at_589_nm": 0.043, "abbe_number": 33, "onset_of_direct_absorption_at_1_per_μm_eV": 4.04, "onset_above_band_gap_eV": 0.38, "onset_of_direct_absorption_at_10_per_μm_eV": 4.79, "direct_absorption_at_589_nm_per_μm": 0, "efficiency_of_an_ideal_solar_cell_0.5_μm_thick_by_direct_absorption_percent": 0.0}, "structure": {"cell": {"a": 6.773, "b": 9.397, "c": 7.418, "beta": 113.18}, "sites": [["Sr", "4e", 0, 0.334, 0.25], ["Zn", "4e", 0, 0.6911, 0.25], ["Te", "4a", 0, 0, 0], ["O", "4e", 0, 0.0655, 0.25], ["O", "8f", 0.094, 0.1902, 0.586], ["O", "8f", 0.206, 0.4464, 0.9222]], "relaxed_in": "r²SCAN", "starting_structure": "a calculated one from the Alexandria database"}, "ground_state": {"method": "r²SCAN", "program": "dft", "energy_above_hull_meV_per_atom": 5, "magnetic_order": "none"}, "notes_on_the_results": {"notes": ["Every transition is moved up by 1.16 eV, which makes the least direct gap 3.66 eV, as in HSE06. That is also its band gap.", "The transition across r²SCAN's least direct gap, at Γ, is forbidden or nearly so: its Kane energy 2|p|²/m is under 0.01 eV. The first transition at that point whose mean Kane energy is 1 eV or more lies 0.34 eV higher.", "Direct absorption that is under 1 per μm, but can still matter in a thick piece, begins at the least direct gap of 3.66 eV.", "Some polarisation reaches 1 per μm at 3.99 eV, and at 4.20 eV all of them do, a spread of 0.21 eV. The first polarisation lies at 28° from a and the last along b, 90° apart.", "Up to 11 eV, the mean ε₂, smoothed, has a peak of 1.6 at 5.9 eV."]}, "run_times": {"this_property": ["HSE06 single point with band energies (16 atoms, 45 k-points, bands at 7 k-points): 28 s on 16 vCPUs (AMD EPYC).", "r²SCAN single point with independent-particle optics, 2 runs (16 atoms, 84 k-points): 24 s (1 k-point for the optics, 33 empty bands) and 5.6 min (58 empty bands) on 4 vCPUs (AMD EPYC).", "Together these used 32 vCPU-minutes."]}}